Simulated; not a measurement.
{"formula": "Rb3Au3As2", "space_group": "R-3m", "property": "Bader charges", "method": {"name": "r²SCAN+rVV10, with Bader's analysis of the density", "program": "our DFT code", "known_error": "In our tests on over 100 crystals, our DFT code's and VASP's mean charges of an element differed by 0.01 e in the median, and by about 0.3 e at most, in perchlorates, where our DFT code's match a calculation with all the electrons."}, "notes": ["A Bader charge is not an oxidation state: in a salt it's usually smaller, and in an alloy it also counts how the atoms share the space.", "Our own script averages the atoms' charges, and gives any maximum of the density on a bond between two like atoms of a non-metal or metalloid to those atoms.", "The values leave out spin–orbit coupling.", "The remaining notes are on the crystal's structure and ground state.", "The gap in r²SCAN+rVV10 is typically 20 to 30% too narrow, by our tests.", "With spin–orbit coupling a gap in r²SCAN+rVV10 is usually too narrow, so it needn't be nearer the real one than the gap without."], "structure": {"cell": {"a": 6.266, "c": 20.596}, "sites": [["Rb", "3a", 0, 0, 0], ["Rb", "6c", 0, 0, 0.4149], ["Au", "9d", 0.5, 0, 0.5], ["As", "6c", 0, 0, 0.2506]], "relaxed_in": "r²SCAN+rVV10", "starting_structure": "a calculated one, made by putting other elements into a structure from the Materials Project or the Crystallography Open Database and relaxing it with the learned potential PET-OMat"}, "values": {"mean_charges_e": {"Rb": 0.77, "Au": -0.4, "As": -0.56}, "mean_basin_volumes_Å3": {"Rb": 27.9, "Au": 27.9, "As": 33.1}}, "ground_state": {"method": "r²SCAN+rVV10", "program": "our DFT code", "energy_above_hull_meV_per_atom": 0, "magnetic_order": "none"}, "run_times": {"this_property": ["Our DFT code, r²SCAN+rVV10 single point with Bader charges (8 atoms, 196 k-points): 41 s on 4 vCPUs (Intel Xeon)."]}}